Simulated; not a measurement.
{"formula": "SrAu9Sn2", "space_group": "R-3m", "property": "orbital make-up of the electronic states", "method": {"name": "r²SCAN, with Löwdin's projections of the states", "program": "our DFT code", "known_error": "In our tests on 61 crystals, our DFT code and VASP agreed within 0.05 eV on a centre and 1 point on a share nine times in ten, but another choice of orbitals often changes a share by 10 to 60% of itself, and typically moves a centre by 0.1 eV, or by 0.3 for an early metal's d and 0.7 for a metal's p."}, "notes": ["Our DFT code projects the states on free atoms' orbitals, made orthogonal by Löwdin's method, and our own script averages over energy, so counts and shares are approximate.", "A shell's centre is the mean energy of the middle 80% of its filled states, over all its element's atoms, and its marks are the means around their 10% and 90% points. Its count includes its share of the bonds, so a formally empty shell has one too.", "Energies are from the Fermi level, and states are counted down to −12 eV, or −17 for Sn 5s and Sn 5p. A shell may have gaps between its marks, so its centre is a mean and needn't be a level. Weight in a distant band can pull a mark far out, and the centre too.", "Densities of states are of both spins, and are converged to about 5%, except beside narrow peaks and in dips. Those at the Fermi level are averaged over about 0.1 eV, so beside a steep edge they take in its tail.", "The empty d shell of Sr is projected on for the shares, and not for the counts.", "The d shell of Sr is wide enough to take in part of the neighbours' states, so its weight at the Fermi level can be too high.", "These states are calculated without spin–orbit coupling, which would split Au 5d and Sn 5p."], "caution": "Some of these results are doubtful; see the notes after them.", "values": {"filled_shells": {"Au 5d": {"electrons_per_atom": 9.8, "centre_eV": -4.53, "lower_mark_eV": -6.3, "upper_mark_eV": -2.8}, "Sn 5s": {"electrons_per_atom": 1.8, "centre_eV": -6.56, "lower_mark_eV": -9.7, "upper_mark_eV": -1.9}, "Sn 5p": {"electrons_per_atom": 2.6, "centre_eV": -3.34, "lower_mark_eV": -7.5, "upper_mark_eV": -0.5}}, "states_at_the_fermi_level_per_eV_per_atom": 0.32, "mean_states_per_eV_per_atom_in_ranges_from_the_fermi_level": {"−1.5 to 0 eV": 0.37, "−0.3 to 0 eV": 0.33, "0 to 0.3 eV": 0.36, "0 to 1.5 eV": 0.33}, "shares_at_the_fermi_level_percent": {"Sn 5p": 28, "Au 5d": 18, "Sr 4d": 7, "Sn 5s": 5, "the rest": 42}, "states_at_the_fermi_level_per_eV_per_atom_of_its_element": {"Sr 4d": 0.28, "Au 5d": 0.074, "Sn 5s": 0.09, "Sn 5p": 0.54}}, "structure": {"cell": {"a": 5.685, "c": 27.405}, "sites": [["Sr", "3a", 0, 0, 0], ["Au", "3b", 0, 0, 0.5], ["Au", "6c", 0, 0, 0.3331], ["Au", "18h", 0.1665, 0.8335, 0.2503], ["Sn", "6c", 0, 0, 0.1594]], "relaxed_in": "r²SCAN", "starting_structure": "a calculated one from the Alexandria database"}, "ground_state": {"method": "r²SCAN", "program": "our DFT code", "energy_above_hull_meV_per_atom": 74, "magnetic_order": "none"}, "notes_on_the_results": {"notes": ["Within 1.5 eV of the Fermi level the density of states, per eV and atom and averaged over about 0.1 eV, is highest (0.57) at −1.40 eV. It stays above half of that from −1.53 to −0.53 eV, which reaches beyond those 1.5 eV. Within 1.5 eV of the Fermi level it is lowest (0.24) at −0.40 eV.", "The rest of the states lies in shells that aren't named, such as most elements' outer s, or in no orbital, as between the atoms. At the Fermi level it is so large that the named shells are a poor description. Most metals' empty p shells aren't projected on, so their neighbours' counts and shares take in part of that weight.", "The remaining notes are on the crystal's structure and ground state.", "The crystal's relaxation began in space group C2/m with 12 atoms in the primitive cell, and ended within 0.03 Å of the higher symmetry of space group R-3m."]}, "run_times": {"this_property": ["Our DFT code, r²SCAN single point with density of states, 2 runs (12 atoms, 256 k-points, 1,568-point k-mesh for the density of states): 43 s to 2.4 min each on 16 vCPUs.", "Of these, the runs added for the analysis of the shells (methods run: r²SCAN) used 38 vCPU-minutes.", "Of these, the runs added for the analysis of the Fermi level (methods run: r²SCAN) used 11 vCPU-minutes.", "A calculation may also rest on runs that weren't added for it."]}}